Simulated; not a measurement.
{"conductor": "Ir (fcc)", "boundary": "Σ5 (001) twist boundary", "disorientation_deg": 36.9, "guest": "Ti", "series": ["The resistance that guests add to the Σ5 (001) twist boundary of Ir (fcc)", "The resistance that Ti adds to conductors' grain boundaries"], "method": "Landauer transmission at zero bias between two semi-infinite perfect crystals, from plane-wave PAW DFT in our DFT code, in r²SCAN, PBEsol, LAK (the meta-GGA of Lebeda, Aschebrock and Kümmel) and PBEsol+SOC (with spin–orbit coupling), all on one structure. The junction's potential comes from a slab of 140 atoms, with about 15 Å or more of each crystal, k-points that span 38 Å or more, a Gaussian smearing of 0.1 eV and no search for lower electronic states. Each crystal's potential comes from a bulk run of its own. The plane waves fade out smoothly around 570 eV in r²SCAN, 330 eV in PBEsol, 570 eV in LAK and 330 eV in PBEsol+SOC. The conductance per area, G, is averaged over the electrons' energies at 300 K, with the atoms at rest, and is summed over 704 inequivalent k-points in r²SCAN, which the program refined. With G₁ and G₂ the perfect crystals' ballistic conductances, the specific resistance is 1/G − (1/G₁ + 1/G₂)/2, a formula that takes the arriving electrons' directions to be randomised. 1 fΩ m² is 10⁻¹⁵ Ω m². Those sizes and methods are of the cell with 2.71 guests per nm². The clean boundary has the same cutoffs, in its own repeat.", "structure_found_by": "The clean boundary is flat, ordered and at 0 K. 1,067 trials on interatomic potentials, ranked by the learned potential PET-MAD, proposed its forms. r²SCAN relaxed the best in a periodic bicrystal, whose boundaries are about 14 Å apart, and this is the lowest that ended soundly, or the simplest that ties with it. It was then set between two perfect crystals at r²SCAN's lattice, which were held at the offset of that bicrystal's grains, and r²SCAN relaxed the 23 Å between them again, in a slab with about 7 Å or more of each. At 1.35 guests per nm², a learned potential proposed the guest's sites, r²SCAN relaxed 13 of them, and the lowest sound one was taken. Each denser cell starts from that site in a smaller repeat, with no new search, so it needn't be the lowest form at its coverage, and whether it would form wasn't calculated. Every cell was relaxed as a bicrystal with guests at one of its two boundaries, whose grains could part and slide, and then between perfect crystals as the clean one was. The guests are an ordered array, and not a random one. The dilute guest had no moment over 0.1 μB, so no cell has spin.", "tests": "On 15 ordered grain boundaries in 11 conductors, 25 Å of each crystal in the slab changed the resistance by at most 0.5%. Relaxing a region about 10 Å thicker around each of those boundaries changed its resistance by at most 2%. As a second code, SIESTA with TBtrans repeated 200 of our smaller ordered boundaries in PBEsol, on the same structures and by the same formula. Of those, 95 had a guest, and 183 were drawn at random. It gave no result on 2 more. Our DFT code's whole resistance differed from SIESTA's by a median 1.3%, and by at most 20%. In seven null tests, in which the guest was the host's own atom in a shaken supercell, the resistance came within 1.5% of the clean boundary's, and our margin for a real change is twice that. Without the refined run, what the guests add in the main method moved by a median 0.2% of the clean boundary's resistance, and by at most 3%, in 51 cells of 19 cases. A null test at copper's coherent twin was then 3.6% off, so without that run the margin is 7% at a boundary that reflects under a tenth.", "lab_check": "We found no usable measurement of what a known amount of an impurity adds to a boundary's resistance. On elemental metals' clean boundaries this method missed its lab check, as in earlier studies, since real polycrystals resisted up to several times as much.", "the_dilute_site": {"about": "In r²SCAN, PBEsol and RPBE, on r²SCAN's structures, scaled to each method's lattice, at a fixed length and at 0 K. A negative energy favours the boundary over the guest's lowest site in the bulk. In 20 tests, twice the area moved such an energy by about 0.04 eV on average (3 to 6% of the mean size), and by 0.2 eV at most. The lab check above isn't of these energies.", "sort": "in place of Ir", "distance_from_the_boundary's_plane_A": 2.93, "segregation_energy_eV": {"r²SCAN": -0.19, "PBEsol": -0.18, "RPBE": -0.17}}, "by_coverage": [{"guests_per_nm2": 1.35, "guests'_spacing_along_their_rows_and_between_those_A": [8.6, 8.6], "doubts": ["Some of these results are doubtful; see the notes after them."], "results": {"r²SCAN": {"specific_resistance_fOhm_m2": 0.679, "conductance_per_fOhm_m2": 0.8531, "perfect_crystal's_ballistic_conductance_per_fOhm_m2": 2.03, "percent_of_channels_reflected": 57.9, "percent_that_must_reflect_for_want_of_a_channel_at_the_same_wavevector_of_this_cell": 3.0, "program's_estimate_of_the_k_sum's_error_in_the_conductance_percent": 0.7}, "PBEsol": {"specific_resistance_fOhm_m2": 0.673, "conductance_per_fOhm_m2": 0.8597, "perfect_crystal's_ballistic_conductance_per_fOhm_m2": 2.04, "percent_of_channels_reflected": 57.9, "percent_that_must_reflect_for_want_of_a_channel_at_the_same_wavevector_of_this_cell": 3.0, "program's_estimate_of_the_k_sum's_error_in_the_conductance_percent": 0.7}, "LAK": {"specific_resistance_fOhm_m2": 0.702, "conductance_per_fOhm_m2": 0.8308, "perfect_crystal's_ballistic_conductance_per_fOhm_m2": 1.99, "percent_of_channels_reflected": 58.3, "percent_that_must_reflect_for_want_of_a_channel_at_the_same_wavevector_of_this_cell": 3.0, "program's_estimate_of_the_k_sum's_error_in_the_conductance_percent": 0.8}, "PBEsol+SOC": {"specific_resistance_fOhm_m2": 0.683, "conductance_per_fOhm_m2": 0.8312, "perfect_crystal's_ballistic_conductance_per_fOhm_m2": 1.92, "percent_of_channels_reflected": 56.8, "percent_that_must_reflect_for_want_of_a_channel_at_the_same_wavevector_of_this_cell": 4.0, "program's_estimate_of_the_k_sum's_error_in_the_conductance_percent": 0.5}}, "clean_boundary's_specific_resistance_fOhm_m2": {"r²SCAN": 0.604, "PBEsol": 0.601, "LAK": 0.623, "PBEsol+SOC": 0.612}, "added_resistance_fOhm_m2": {"r²SCAN": 0.075, "PBEsol": 0.073, "LAK": 0.078, "PBEsol+SOC": 0.071}, "added_as_percent_of_the_clean": {"r²SCAN": 12, "PBEsol": 12, "LAK": 13, "PBEsol+SOC": 12}, "agreement": "All 4 methods with a value have it raise the resistance, by 12% to 13%.", "in_r²SCAN": {"guest's_neighbours_within_1.25_times_its_shortest_bonds_A": {"Ir": [2.61, 2.63, 2.64, 2.67, 2.69, 2.7, 2.74, 2.76, 2.76, 2.79, 2.79, 2.8]}, "widening_over_the_clean_boundary_A": 0.0, "grains'_slide_from_the_start_A": 0.05, "largest_change_in_a_distance_under_3.5_A_from_the_start_A": 0.04, "guest's_Bader_charge_e": 1.62}, "notes_on_the_results": {"doubts": ["In r²SCAN and PBEsol and LAK and PBEsol+SOC this cell or the clean one lacks the second, refined self-consistent run, so their difference is less sure."]}}, {"guests_per_nm2": 2.71, "guests'_spacing_along_their_rows_and_between_those_A": [6.1, 6.1], "doubts": ["Some of these results are doubtful; see the notes after them."], "results": {"r²SCAN": {"specific_resistance_fOhm_m2": 0.768, "conductance_per_fOhm_m2": 0.7929, "perfect_crystal's_ballistic_conductance_per_fOhm_m2": 2.03, "percent_of_channels_reflected": 60.9, "percent_that_must_reflect_for_want_of_a_channel_at_the_same_wavevector_of_this_cell": 6.0, "program's_estimate_of_the_k_sum's_error_in_the_conductance_percent": 0.6}, "PBEsol": {"specific_resistance_fOhm_m2": 0.756, "conductance_per_fOhm_m2": 0.8023, "perfect_crystal's_ballistic_conductance_per_fOhm_m2": 2.04, "percent_of_channels_reflected": 60.7, "percent_that_must_reflect_for_want_of_a_channel_at_the_same_wavevector_of_this_cell": 6.0, "program's_estimate_of_the_k_sum's_error_in_the_conductance_percent": 0.5}, "LAK": {"specific_resistance_fOhm_m2": 0.797, "conductance_per_fOhm_m2": 0.77, "perfect_crystal's_ballistic_conductance_per_fOhm_m2": 1.99, "percent_of_channels_reflected": 61.3, "percent_that_must_reflect_for_want_of_a_channel_at_the_same_wavevector_of_this_cell": 7.0, "program's_estimate_of_the_k_sum's_error_in_the_conductance_percent": 0.6}, "PBEsol+SOC": {"specific_resistance_fOhm_m2": 0.763, "conductance_per_fOhm_m2": 0.7796, "perfect_crystal's_ballistic_conductance_per_fOhm_m2": 1.92, "percent_of_channels_reflected": 59.5, "percent_that_must_reflect_for_want_of_a_channel_at_the_same_wavevector_of_this_cell": 6.0, "program's_estimate_of_the_k_sum's_error_in_the_conductance_percent": 0.5}}, "clean_boundary's_specific_resistance_fOhm_m2": {"r²SCAN": 0.604, "PBEsol": 0.601, "LAK": 0.623, "PBEsol+SOC": 0.612}, "added_resistance_fOhm_m2": {"r²SCAN": 0.164, "PBEsol": 0.155, "LAK": 0.173, "PBEsol+SOC": 0.151}, "added_as_percent_of_the_clean": {"r²SCAN": 27, "PBEsol": 26, "LAK": 28, "PBEsol+SOC": 25}, "agreement": "All 4 methods with a value have it raise the resistance, by 25% to 28%.", "in_r²SCAN": {"guest's_neighbours_within_1.25_times_its_shortest_bonds_A": {"Ir": [2.62, 2.62, 2.63, 2.68, 2.71, 2.72, 2.76, 2.77, 2.77, 2.79, 2.8, 2.8]}, "widening_over_the_clean_boundary_A": -0.01, "grains'_slide_from_the_start_A": 0.15, "largest_change_in_a_distance_under_3.5_A_from_the_start_A": 0.14, "guest's_Bader_charge_e": 1.62}, "notes_on_the_results": {"doubts": ["In r²SCAN and PBEsol and LAK and PBEsol+SOC this cell or the clean one lacks the second, refined self-consistent run, so their difference is less sure."]}}], "the_boundary": {"about": "In r²SCAN, for the clean boundary in the periodic bicrystal. A bond joins atoms within 3.28 Å. An atom is disturbed if its neighbours lie, as a root mean square, over a tenth of the shortest bond from their places in either grain.", "lattice_constants_A": [3.845, 3.845, 3.845], "energy_J_m2": 1.34, "excess_volume_A3_per_A2": 0.26, "repeat's_area_A2": 37.0, "the_boundary's_plane_is": "no mirror or glide plane", "disturbed_atoms_per_nm2": 27.1, "net_bonds_missing_per_nm2": 21.6, "shortest_distances_A": {"bicrystal": {"Ir–Ir": 2.5}, "bulk": {"Ir–Ir": 2.72}}}, "structure_at_2.71_guests_per_nm2": {"guest's_place_among_the_atoms_between_counted_from_0": 35, "repeat_in_the_plane_A": [[6.0794, 0.0, 0.0], [0.0, 6.0794, 0.0]], "lower_crystal": {"fills_the_heights_below_A": 2.057, "vectors_A": [[-1.2159, 2.4318, 0.0], [-2.4318, -1.2159, 0.0], [1.8238, -0.6079, 1.9225]], "atoms_A": [["Ir", 5.478, 4.259, 6.863]]}, "atoms_between_A": [["Ir", 1.829, 5.475, 3.017], ["Ir", 5.479, 4.258, 3.018], ["Ir", 3.046, 3.043, 3.016], ["Ir", 0.612, 1.826, 3.017], ["Ir", 4.262, 0.609, 3.018], ["Ir", 3.653, 4.866, 4.934], ["Ir", 1.221, 3.651, 4.934], ["Ir", 4.87, 2.433, 4.934], ["Ir", 2.437, 1.217, 4.935], ["Ir", 0.006, 0.001, 4.94], ["Ir", 4.261, 0.616, 6.862], ["Ir", 5.47, 4.257, 6.864], ["Ir", 0.62, 1.824, 6.863], ["Ir", 1.828, 5.468, 6.863], ["Ir", 3.045, 3.041, 6.856], ["Ir", 0.005, 0.0, 8.788], ["Ir", 2.439, 1.204, 8.783], ["Ir", 1.21, 3.649, 8.784], ["Ir", 3.651, 4.872, 8.784], ["Ir", 4.879, 2.44, 8.785], ["Ir", 3.036, 3.036, 10.685], ["Ir", 0.61, 1.809, 10.725], ["Ir", 4.274, 0.612, 10.724], ["Ir", 1.824, 5.468, 10.728], ["Ir", 5.476, 4.267, 10.728], ["Ir", 2.455, 1.229, 12.545], ["Ir", 4.843, 2.444, 12.553], ["Ir", 1.221, 3.623, 12.56], ["Ir", 3.642, 4.849, 12.566], ["Ir", 0.013, -0.001, 12.803], ["Ir", 3.092, 3.145, 14.625], ["Ir", 4.342, 5.634, 14.862], ["Ir", 5.59, 1.95, 14.888], ["Ir", 0.696, 4.438, 14.893], ["Ir", 1.885, 0.732, 14.918], ["Ti", 4.927, 3.799, 16.632], ["Ir", 2.508, 4.949, 16.708], ["Ir", 3.768, 1.35, 16.71], ["Ir", 1.327, 2.6, 16.717], ["Ir", 0.042, 0.158, 16.759], ["Ir", 3.136, 3.179, 18.651], ["Ir", 0.688, 4.383, 18.652], ["Ir", 4.335, 5.601, 18.653], ["Ir", 1.924, 0.738, 18.647], ["Ir", 5.562, 1.98, 18.662], ["Ir", 4.952, 3.787, 20.565], ["Ir", 3.735, 1.365, 20.581], ["Ir", 1.292, 2.556, 20.581], ["Ir", 2.531, 5.006, 20.586], ["Ir", 0.094, 0.122, 20.587], ["Ir", 5.563, 1.963, 22.5], ["Ir", 4.339, 5.602, 22.501], ["Ir", 3.131, 3.171, 22.496], ["Ir", 1.913, 0.742, 22.507], ["Ir", 0.693, 4.395, 22.5], ["Ir", 1.305, 2.568, 24.421], ["Ir", 0.085, 0.136, 24.421], ["Ir", 4.952, 3.781, 24.423], ["Ir", 3.736, 1.35, 24.421], ["Ir", 2.52, 4.996, 24.42]], "upper_crystal": {"fills_the_heights_above_A": 25.383, "vectors_A": [[-2.4318, 1.2159, 0.0], [-1.2159, -2.4318, 0.0], [1.8238, 0.6079, 1.9225]], "atoms_A": [["Ir", 3.735, 1.35, 20.576]]}}, "run_times": ["r²SCAN relaxation between two leads, in our DFT code (100 atoms): 26 s on one H200.", "r²SCAN relaxation of a bicrystal and its third vector, in our DFT code (140 atoms): 19 s on one H100.", "r²SCAN relaxation of a bicrystal and its third vector, in our DFT code (140 atoms): 241 s on 32 vCPUs (Intel Xeon).", "r²SCAN relaxation between two leads, in our DFT code (200 atoms): 46 s on one H100.", "r²SCAN transmission in our DFT code, in which at least one calculation stopped for want of memory: 447 s on 32 vCPUs (AMD EPYC 9755).", "r²SCAN transmission in our DFT code, 2 runs (140 to 280 atoms): 175 to 535 s each on one H100.", "PBEsol transmission in our DFT code, 3 runs (140 to 280 atoms): 2,384 to 7,906 s each on 32 vCPUs (AMD EPYC 9755, Intel Xeon).", "LAK transmission in our DFT code, in which at least one calculation stopped for want of memory: 219 s on 32 vCPUs (AMD EPYC 9755).", "LAK transmission in our DFT code, 2 runs (140 to 280 atoms): 201 to 629 s each on one H100.", "PBEsol+SOC transmission in our DFT code, 3 runs (140 to 280 atoms): 736 to 2,822 s each on one H100.", "r²SCAN relaxation of a bicrystal and its third vector, in our DFT code, 2 runs (70 atoms): 140 to 242 s each on 16 vCPUs (Intel Xeon 6975P-C).", "r²SCAN relaxation between two leads, in our DFT code (100 atoms): 479 s on 32 vCPUs (AMD EPYC 9755).", "r²SCAN transmission in our DFT code (140 atoms): 3,267 s on 32 vCPUs (AMD EPYC).", "LAK transmission in our DFT code (140 atoms): 4,635 s on 32 vCPUs (Intel Xeon)."]}